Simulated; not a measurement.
{"formula": "SrMoO2N", "space_group": "P4/mmm", "property": "relaxed structure and formation energy", "method": {"name": "r²SCAN", "program": "dft", "known_error": "On oxides and halides in our tests, it missed measured formation enthalpies by 0.07 eV per atom and volumes by 1% on average. Its competing phases and elements may have used any of our builds. Put on one zero, their energies agreed within 0.13 meV per atom in nine of ten, but about one magnetic run in fifty ended in another state."}, "notes": ["A learned potential took the relaxation's first steps, and DFT finished it. No distortion of lower symmetry was looked for, except any that an order of spins or orbitals brings, so the crystal may be unstable against one.", "The hull is built from a list of measured and predicted phases of these elements, in the same method. Most of those were relaxed by a learned potential and then loosely by DFT, which in a few left the potential's cell as it was.", "In our tests the cohesive energies of 22 transition metals missed by 0.4 eV per atom on average, and a compound carries its elements' errors in proportion.", "The states at the Fermi level are averaged over about 0.1 eV.", "The formation energy is relative to fcc Sr (ferromagnetic in r²SCAN, unlike the real metal; the moments lower that metal by about 8 meV per Sr atom), bcc Mo, O₂ molecules and N₂ molecules.", "This is the lowest state found from eight collinear starts."], "structure": {"cell": {"a": 3.974, "c": 3.945}, "sites": [["Sr", "1a", 0, 0, 0], ["Mo", "1d", 0.5, 0.5, 0.5], ["O", "2e", 0, 0.5, 0.5], ["N", "1c", 0.5, 0.5, 0]], "relaxed_in": "r²SCAN", "before_relaxation": {"source": "a calculated one from the Open Quantum Materials Database", "space_group": "P4/mmm", "cell": {"a": 3.987, "c": 3.955}, "sites": [["Sr", "1a", 0, 0, 0], ["Mo", "1d", 0.5, 0.5, 0.5], ["O", "2e", 0, 0.5, 0.5], ["N", "1c", 0.5, 0.5, 0]]}}, "values": {"formation_energy_eV_per_atom": -2.053, "energy_above_hull_meV_per_atom": 83, "cohesive_energy_eV_per_atom": 5.63, "band_gap_eV": 0.0, "states_at_fermi_level_per_eV_per_atom": 0.22, "unenhanced_sommerfeld_coefficient_mJ_per_K2_per_mol_of_atoms": 0.51, "density_g_per_cm3": 6.12, "volume_Å3_per_atom": 12.46, "magnetic_order": "none", "dimensions_of_bonding": 3, "is_polar": false, "nearest_neighbours_Å": {"Mo–N": 1.97, "Mo–O": 1.99, "Sr–O": 2.8}, "neighbours": {"Sr": "8 O at 2.80 Å and 4 N at 2.81 Å [SrO₈N₄ cuboctahedron]", "Mo": "2 N at 1.97 Å and 4 O at 1.99 Å [MoN₂O₄ octahedron]", "O": "2 Mo at 1.99 Å (180° apart) and 4 Sr at 2.80 Å", "N": "2 Mo at 1.97 Å (180° apart) and 4 Sr at 2.81 Å"}, "shortest_distances_of_other_pairs_Å": {"Sr–Mo": 3.43, "Sr–Sr": 3.94, "Mo–Mo": 3.94}, "lowest_mixture_of_other_formulas": [{"formula": "Sr2Mo2O5N", "space_group": "P4/mmm", "share_of_atoms": 0.5, "formation_energy_eV_per_atom": -2.404, "structure_is_from": "OQMD"}, {"formula": "Sr3MoO6", "space_group": "P1", "share_of_atoms": 0.25, "formation_energy_eV_per_atom": -2.873, "structure_is_by_analogy": true}, {"formula": "Sr2Mo6N9", "space_group": "Amm2", "share_of_atoms": 0.212, "formation_energy_eV_per_atom": -0.797, "structure_is_from": "our own calculations"}, {"formula": "N2", "space_group": "Pa-3", "share_of_atoms": 0.037, "formation_energy_eV_per_atom": -0.016, "structure_is_from": "the Materials Project"}], "energy_above_that_mixture_meV_per_atom": 37}, "notes_on_the_results": {"notes": ["Through its 8 O and 4 N, Sr shares faces with 6 Sr and 8 Mo, and corners with 12 Sr. Through its 4 O and 2 N, Mo shares faces with 8 Sr, and corners with 6 Mo (Mo–N/O–Mo 180°).", "The crystal lies 83 meV per atom above another structure of this formula, one from our own calculations in space group Pmma. That structure has a formation energy of −2.136 eV per atom and 12.5 Å³ per atom, and is listed with 10 atoms in its primitive cell. On its own mesh of k-points, that structure's gap is zero in r²SCAN."]}, "run_times": {"relaxation_and_ground_state": ["The learned potential PET-MAD, first guess at the structure, which DFT may not use (5 atoms): 13 s on 4 vCPUs (AMD EPYC).", "r²SCAN single point, 16 runs: from 5 s (5 atoms, 490 k-points, light settings) to 14 s (10 atoms, 320 k-points, spin-polarised, light settings) on 4 vCPUs (AMD EPYC), summing to 2.0 min.", "r²SCAN single point, 2 runs (10 atoms, 700 k-points, spin-polarised): 15 to 18 s each on 16 vCPUs (AMD EPYC).", "r²SCAN relaxation, 4 runs (5 atoms, 4 steps): from 11 s (1,400 k-points) to 14 s (1,372 k-points) on 4 vCPUs (AMD EPYC), summing to 52 s.", "r²SCAN relaxation (10 atoms, 700 k-points, 4 steps): 7 s on 16 vCPUs (AMD EPYC).", "r²SCAN single point with band energies (5 atoms, 686 k-points, bands at 307 k-points): 7 s on 4 vCPUs (AMD EPYC).", "Together these used 24 vCPU-minutes."]}}